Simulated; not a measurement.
{"material": "PtSn on InGaP₂(110)", "family": "metallic compounds on III–V and II–VI semiconductors", "design": {"semiconductor": "InGaP2", "face": "(110)", "contact": "PtSn"}, "name": "PtSn on InGaP₂(110)", "semiconductor": "InGaP2", "semiconductor_face": "(110)", "contact": "PtSn", "contact_structure": "relaxed from COD 1539840", "contact_space_group": "P6_3/mmc", "spin": "none, so any magnetic order is left out", "terminating_element": null, "segregated_element": null, "method": "Periodic cells of alternating semiconductor and contact, each with two interfaces and its own orientation of the contact, which takes the strain. The learned potential PET-MAD chose each cell's endings and arrangement. Our DFT code then relaxed all but the semiconductor's middle in r²SCAN (PAW, 480 eV). A barrier joins r²SCAN's Fermi level to the bulk's HSE06 band edges through the electrostatic potential in that middle, with spin–orbit coupling in the valence edge. It and the interface energy are means of the cell's two interfaces. The interface energy is against the bulk semiconductor and the strained contact, whose strain energy is the learned potential's, at the chemical potentials given, which are in the middle of any range that is left free, and against the pure element for any added atoms. That with no reservoir has each cell at the potentials that favour it least, of those that the two crystals allow with the difference between the two mixed elements held as given. A relaxation has settled once its forces are under 0.12 eV/Å and the next step promises under 0.03 eV, or once they are under 0.35 eV/Å and two steps have gained under 0.03 eV.", "check_against_measurements": {"summary": "This method failed its comparison with measurements on such contacts. Against 47 published barriers of cleanly laid contacts on III–V crystals, nearly all pure metals and two on an antimony-covered face, it was 0.30 eV off (root mean square), and 0.19 eV too low on average. The difference between two contacts on one crystal was 0.22 eV off, which is worse than the 0.17 eV of predicting none, though the difference between two semiconductors under one metal did beat that. These compounds, the ordered alloys and interface energies are unchecked. So these values are this method's, and aren't known to be a real contact's.", "properties": {}}, "notes": ["every interface is clean and at 0 K; the search lets the outer 3 to 4 Å of each crystal mix, which for a reactive metal can take up most or all of the contact, as that may be only 11 Å thick", "the search is short and can miss the lowest arrangement, and the barriers have no image lowering or band bending", "the k-mesh is shifted to leave out the zone's centre, so states at a band's very edge aren't sampled; a negative barrier means that the Fermi level lies in the band, and its size is rough", "VASP supplied the band edges' small steps from the k-mesh to the true extrema, and the spin–orbit shift", "the two mixed elements' chemical potentials differ as the energies of formation of InP and GaP do, or as nearly as the contact allows", "InGaP₂ is an ordered crystal, which stands for the alloy with equal parts"], "electron_barrier_eV": 0.89, "hole_barrier_eV": 0.84, "hse06_band_gap_eV": 1.73, "interface_energy_J_per_m2": 0.45, "interface_energy_with_no_reservoir_J_per_m2": 0.87, "values_are": "means over the cells", "cells_without_a_result": 0, "barrier_standard_error_eV": 0.1, "barrier_standard_error_is": "from the 0.14 eV by which such a contact's cells usually scatter", "chemical_potentials_against_the_elements_eV": {"In": -0.35, "Ga": -0.64, "P": -0.35, "Pt": -0.67, "Sn": -0.67}, "cells": [{"contact_face": "(10-10)", "contact_strains_percent": [4.3, -3.3], "area_angstrom2": 45.7, "formula": "Ga12In14P26Pt20Sn16", "electron_barrier_eV": 0.8, "hole_barrier_eV": 0.94, "interface_energy_J_per_m2": 0.29, "k_mesh": [4, 4, 1], "largest_force_eV_per_angstrom": 0.044, "relaxation_settled": true, "thickest_mixed_layer_angstrom": 0.0, "contact_atoms": 36, "contact_atoms_over_3.6_angstrom_from_the_semiconductors": 24, "structure_from_the_learned_potential": {"lattice_angstrom": [[4.002, 5.714, 0.0], [-4.002, 5.714, 0.0], [-0.029, -2.873, 41.957]], "species": ["Sn", "Sn", "Sn", "Sn", "Pt", "Pt", "Pt", "Pt", "In", "In", "P", "P", "P", "P", "Ga", "Ga", "In", "In", "P", "P", "Ga", "P", "Ga", "P", "P", "In", "P", "In", "Ga", "P", "Ga", "P", "P", "In", "P", "In", "Ga", "P", "Ga", "P", "P", "In", "P", "In", "Ga", "P", "Ga", "P", "P", "P", "In", "In", "Ga", "Ga", "P", "P", "P", "P", "In", "In", "Pt", "Pt", "Pt", "Pt", "Sn", "Sn", "Sn", "Sn", "Pt", "Pt", "Pt", "Pt", "Sn", "Sn", "Sn", "Sn", "Pt", "Pt", "Pt", "Pt", "Sn", "Sn", "Sn", "Sn", "Pt", "Pt", "Pt", "Pt"], "cartesian_positions_angstrom": [[0.007, 1.904, -16.111], [0.018, 7.621, -16.109], [2.01, 4.705, -15.154], [-1.992, 4.748, -14.964], [-0.128, 0.457, -13.782], [0.14, 6.169, -13.782], [-0.081, 9.023, -13.718], [0.092, 3.313, -13.722], [-1.994, 7.44, -12.595], [2.009, 7.791, -12.49], [0.848, 4.746, -12.002], [-0.833, 10.461, -12.004], [-1.994, 6.856, -10.104], [2.008, 7.171, -9.981], [0.112, 5.719, -9.898], [-0.1, 11.432, -9.899], [-1.996, 8.477, -8.093], [2.005, 8.651, -7.963], [0.058, 4.382, -7.966], [-0.05, 10.097, -7.966], [4.002, 5.714, -6.003], [-2.001, 7.021, -6.003], [0.0, 5.714, -6.003], [2.001, 7.021, -6.003], [0.0, 10.119, -4.002], [2.001, 2.857, -4.002], [0.0, 4.406, -4.002], [-2.001, 2.857, -4.002], [4.002, 5.714, -2.001], [-2.001, 7.021, -2.001], [0.0, 5.714, -2.001], [2.001, 7.021, -2.001], [0.0, 10.119, 0.0], [2.001, 2.857, 0.0], [0.0, 4.406, 0.0], [-2.001, 2.857, 0.0], [4.002, 5.714, 2.001], [-2.001, 7.021, 2.001], [0.0, 5.714, 2.001], [2.001, 7.021, 2.001], [0.0, 10.119, 4.002], [2.001, 2.857, 4.002], [0.0, 4.406, 4.002], [-2.001, 2.857, 4.002], [4.002, 5.714, 6.003], [-2.001, 7.021, 6.003], [0.0, 5.714, 6.003], [2.001, 7.021, 6.003], [-0.057, 4.38, 7.964], [0.051, 10.093, 7.965], [-2.005, 8.648, 7.964], [1.998, 8.475, 8.092], [-0.11, 5.712, 9.9], [0.1, 11.424, 9.902], [-2.006, 7.162, 9.979], [1.997, 6.852, 10.103], [-0.841, 4.748, 12.008], [0.836, 10.458, 12.007], [-2.005, 7.791, 12.486], [1.996, 7.441, 12.594], [-0.091, 3.308, 13.72], [0.076, 9.024, 13.721], [0.129, 0.456, 13.776], [-0.139, 6.169, 13.783], [1.997, 4.743, 14.969], [-2.005, 4.698, 15.156], [-0.003, 1.896, 16.112], [-0.014, 7.611, 16.115], [-2.012, 6.18, 17.427], [1.992, 6.163, 17.361], [-2.012, 3.288, 17.446], [1.99, 3.312, 17.375], [0.003, 4.739, 18.619], [-0.021, 10.452, 18.62], [-2.013, 7.603, 19.758], [1.989, 7.568, 19.762], [-0.012, 0.445, 20.978], [-0.015, 6.159, 20.978], [-0.016, 9.016, 20.981], [-0.013, 3.303, 20.979], [-2.013, 4.709, 22.196], [1.989, 4.746, 22.202], [-0.028, 1.878, 23.34], [-0.004, 7.592, 23.341], [1.984, 6.164, 24.583], [-2.018, 6.139, 24.512], [1.981, 3.318, 24.53], [-2.018, 3.303, 24.597]]}, "structure_relaxed_in_r2scan": {"lattice_angstrom": [[4.002, 5.714, 0.0], [-4.002, 5.714, 0.0], [-0.024, -2.872, 41.991]], "species": ["Sn", "Sn", "Sn", "Sn", "Pt", "Pt", "Pt", "Pt", "In", "In", "P", "P", "P", "P", "Ga", "Ga", "In", "In", "P", "P", "Ga", "P", "Ga", "P", "P", "In", "P", "In", "Ga", "P", "Ga", "P", "P", "In", "P", "In", "Ga", "P", "Ga", "P", "P", "In", "P", "In", "Ga", "P", "Ga", "P", "P", "P", "In", "In", "Ga", "Ga", "P", "P", "P", "P", "In", "In", "Pt", "Pt", "Pt", "Pt", "Sn", "Sn", "Sn", "Sn", "Pt", "Pt", "Pt", "Pt", "Sn", "Sn", "Sn", "Sn", "Pt", "Pt", "Pt", "Pt", "Sn", "Sn", "Sn", "Sn", "Pt", "Pt", "Pt", "Pt"], "cartesian_positions_angstrom": [[0.002, 1.928, -16.118], [0.011, 7.641, -16.118], [2.006, 4.703, -15.185], [-1.996, 4.752, -14.95], [-0.157, 0.463, -13.775], [0.167, 6.177, -13.774], [-0.101, 9.03, -13.687], [0.112, 3.317, -13.687], [-1.996, 7.389, -12.619], [2.006, 7.842, -12.485], [0.869, 4.757, -12.002], [-0.859, 10.471, -12.003], [-1.997, 6.839, -10.12], [2.005, 7.175, -9.98], [0.117, 5.709, -9.9], [-0.108, 11.422, -9.901], [-1.998, 8.461, -8.103], [2.003, 8.642, -7.961], [0.058, 4.376, -7.959], [-0.053, 10.09, -7.96], [4.002, 5.714, -6.003], [-2.001, 7.021, -6.003], [0.0, 5.714, -6.003], [2.001, 7.021, -6.003], [0.0, 10.119, -4.002], [2.001, 2.857, -4.002], [0.0, 4.406, -4.002], [-2.001, 2.857, -4.002], [4.002, 5.714, -2.001], [-2.001, 7.021, -2.001], [0.0, 5.714, -2.001], [2.001, 7.021, -2.001], [0.0, 10.119, 0.0], [2.001, 2.857, 0.0], [0.0, 4.406, 0.0], [-2.001, 2.857, 0.0], [4.002, 5.714, 2.001], [-2.001, 7.021, 2.001], [0.0, 5.714, 2.001], [2.001, 7.021, 2.001], [0.0, 10.119, 4.002], [2.001, 2.857, 4.002], [0.0, 4.406, 4.002], [-2.001, 2.857, 4.002], [4.002, 5.714, 6.003], [-2.001, 7.021, 6.003], [0.0, 5.714, 6.003], [2.001, 7.021, 6.003], [-0.058, 4.373, 7.957], [0.052, 10.087, 7.956], [-2.004, 8.642, 7.959], [1.998, 8.46, 8.102], [-0.116, 5.706, 9.895], [0.106, 11.418, 9.896], [-2.006, 7.168, 9.972], [1.996, 6.836, 10.116], [-0.87, 4.755, 11.995], [0.859, 10.468, 11.996], [-2.008, 7.837, 12.474], [1.993, 7.379, 12.614], [-0.114, 3.309, 13.671], [0.099, 9.023, 13.671], [0.156, 0.456, 13.772], [-0.171, 6.169, 13.774], [1.994, 4.75, 14.935], [-2.009, 4.689, 15.177], [-0.005, 1.911, 16.11], [-0.016, 7.626, 16.11], [-2.012, 6.186, 17.453], [1.99, 6.164, 17.35], [-2.012, 3.281, 17.462], [1.99, 3.332, 17.356], [0.003, 4.736, 18.615], [-0.025, 10.449, 18.616], [-2.016, 7.623, 19.768], [1.986, 7.58, 19.775], [-0.018, 0.454, 20.979], [-0.011, 6.168, 20.979], [-0.02, 9.025, 20.999], [-0.011, 3.311, 20.999], [-2.015, 4.718, 22.202], [1.986, 4.753, 22.211], [-0.03, 1.886, 23.363], [-0.006, 7.6, 23.364], [1.983, 6.183, 24.606], [-2.019, 6.143, 24.511], [1.982, 3.335, 24.543], [-2.019, 3.302, 24.636]]}}, {"contact_face": "(10-10)", "contact_strains_percent": [3.5, -2.5], "area_angstrom2": 68.6, "formula": "Ga18In21P40Pt28Sn24", "electron_barrier_eV": 0.98, "hole_barrier_eV": 0.75, "interface_energy_J_per_m2": 0.62, "rough_electron_barriers_at_the_semiconductors_upper_and_lower_faces_from_the_field_in_its_middle_eV": [1.1, 0.87], "k_mesh": [4, 4, 1], "largest_force_eV_per_angstrom": 0.066, "relaxation_settled": true, "thickest_mixed_layer_angstrom": 0.0, "contact_atoms": 52, "contact_atoms_over_3.6_angstrom_from_the_semiconductors": 34, "structure_from_the_learned_potential": {"lattice_angstrom": [[4.002, 5.714, 0.0], [-8.004, 5.714, 0.0], [-5.347, 0.759, 41.792]], "species": ["Sn", "Sn", "Sn", "Sn", "Sn", "Sn", "Pt", "Pt", "Pt", "Pt", "Pt", "P", "In", "P", "In", "In", "P", "P", "P", "Ga", "P", "Ga", "P", "Ga", "In", "In", "In", "P", "P", "P", "Ga", "P", "Ga", "P", "Ga", "P", "P", "In", "P", "In", "P", "In", "Ga", "P", "Ga", "P", "Ga", "P", "P", "In", "P", "In", "P", "In", "Ga", "P", "Ga", "P", "Ga", "P", "P", "In", "P", "In", "P", "In", "Ga", "P", "Ga", "P", "Ga", "P", "P", "P", "P", "In", "In", "In", "Ga", "Ga", "Ga", "P", "P", "P", "P", "P", "P", "In", "In", "In", "Pt", "Pt", "Pt", "Pt", "Pt", "Sn", "Sn", "Sn", "Sn", "Sn", "Sn", "Pt", "Pt", "Pt", "Pt", "Pt", "Pt", "Sn", "Sn", "Sn", "Sn", "Sn", "Sn", "Pt", "Pt", "Pt", "Pt", "Pt", "Pt", "Sn", "Sn", "Sn", "Sn", "Sn", "Sn", "Pt", "Pt", "Pt", "Pt", "Pt", "Pt"], "cartesian_positions_angstrom": [[-0.108, 2.08, -16.188], [-1.507, 5.844, -16.184], [-2.768, 9.7, -16.158], [0.229, 8.555, -15.114], [-4.732, 6.801, -15.028], [2.105, 5.1, -15.005], [-4.182, 9.109, -13.828], [-2.855, 5.12, -13.85], [-0.027, 6.162, -13.8], [-5.619, 4.527, -13.62], [-0.36, 1.661, -13.561], [-0.93, 3.906, -13.313], [-2.171, 7.61, -12.647], [-3.642, 11.079, -12.62], [-6.107, 8.329, -12.258], [1.311, 7.782, -12.073], [-4.033, 4.325, -11.924], [0.385, 4.718, -11.832], [-2.028, 7.057, -10.086], [-3.919, 11.439, -10.138], [-5.939, 7.059, -10.049], [-3.982, 5.698, -9.966], [2.004, 6.906, -9.857], [-0.102, 5.731, -9.756], [-2.024, 8.571, -8.038], [-5.952, 8.576, -8.025], [-2.028, 2.862, -7.982], [-3.978, 10.154, -8.068], [-4.018, 4.4, -7.983], [-0.007, 4.336, -7.905], [-4.002, 5.714, -6.003], [-2.001, 7.021, -6.003], [4.002, 5.714, -6.003], [-6.003, 7.021, -6.003], [0.0, 5.714, -6.003], [2.001, 7.021, -6.003], [-4.002, 4.406, -4.002], [-2.001, 8.57, -4.002], [-4.002, 10.119, -4.002], [2.001, 2.857, -4.002], [0.0, 4.406, -4.002], [-2.001, 2.857, -4.002], [-4.002, 5.714, -2.001], [-2.001, 7.021, -2.001], [4.002, 5.714, -2.001], [-6.003, 7.021, -2.001], [0.0, 5.714, -2.001], [2.001, 7.021, -2.001], [-4.002, 4.406, 0.0], [-2.001, 8.57, 0.0], [-4.002, 10.119, 0.0], [2.001, 2.857, 0.0], [0.0, 4.406, 0.0], [-2.001, 2.857, 0.0], [-4.002, 5.714, 2.001], [-2.001, 7.021, 2.001], [4.002, 5.714, 2.001], [-6.003, 7.021, 2.001], [0.0, 5.714, 2.001], [2.001, 7.021, 2.001], [-4.002, 4.406, 4.002], [-2.001, 8.57, 4.002], [-4.002, 10.119, 4.002], [2.001, 2.857, 4.002], [0.0, 4.406, 4.002], [-2.001, 2.857, 4.002], [-4.002, 5.714, 6.003], [-2.001, 7.021, 6.003], [4.002, 5.714, 6.003], [-6.003, 7.021, 6.003], [0.0, 5.714, 6.003], [2.001, 7.021, 6.003], [-0.001, 4.388, 7.952], [-3.982, 4.381, 7.952], [-4.03, 10.095, 7.98], [-2.007, 8.591, 8.01], [-1.987, 2.844, 8.034], [-6.019, 8.523, 8.084], [-3.913, 5.717, 9.876], [-0.016, 5.69, 9.931], [-4.089, 11.384, 9.968], [-1.978, 7.087, 10.03], [1.952, 7.019, 10.035], [-5.992, 6.895, 10.086], [0.003, 4.03, 11.634], [-4.259, 10.252, 12.085], [-3.432, 4.821, 12.103], [-2.466, 8.288, 12.276], [-2.14, 1.814, 12.549], [-5.908, 7.56, 12.565], [1.65, 4.615, 13.132], [-1.451, 4.49, 13.402], [-0.253, 8.976, 13.635], [-3.745, 6.404, 13.725], [-0.023, 0.48, 13.74], [-0.894, 6.691, 14.813], [-6.006, 4.882, 14.864], [0.306, 2.888, 14.886], [2.483, 5.644, 15.899], [-2.792, 3.79, 15.96], [-4.12, 7.626, 16.032], [-3.456, 9.987, 17.157], [-0.855, 2.35, 17.28], [-2.133, 6.168, 17.252], [-4.784, 5.234, 17.272], [1.839, 3.298, 17.148], [0.526, 7.068, 17.158], [-1.46, 8.549, 18.432], [-6.83, 6.639, 18.424], [-0.128, 4.726, 18.434], [-3.46, 5.696, 19.608], [-4.817, 9.484, 19.532], [-2.185, 1.865, 19.589], [-0.148, 0.426, 20.789], [-1.482, 4.256, 20.794], [-2.816, 8.075, 20.793], [-5.482, 7.097, 20.777], [1.19, 5.203, 20.785], [-4.156, 3.321, 20.818], [-6.164, 4.729, 22.057], [0.503, 2.811, 21.956], [-0.784, 6.65, 22.022], [-4.149, 7.566, 23.146], [2.522, 5.678, 23.154], [-2.821, 3.79, 23.172], [-0.81, 2.354, 24.338], [-2.127, 6.176, 24.355], [-3.499, 9.918, 24.426], [1.814, 3.285, 24.271], [0.55, 7.128, 24.433], [-4.805, 5.212, 24.433]]}, "structure_relaxed_in_r2scan": {"lattice_angstrom": [[4.002, 5.714, 0.0], [-8.004, 5.714, 0.0], [-5.332, 0.803, 41.816]], "species": ["Sn", "Sn", "Sn", "Sn", "Sn", "Sn", "Pt", "Pt", "Pt", "Pt", "Pt", "P", "In", "P", "In", "In", "P", "P", "P", "Ga", "P", "Ga", "P", "Ga", "In", "In", "In", "P", "P", "P", "Ga", "P", "Ga", "P", "Ga", "P", "P", "In", "P", "In", "P", "In", "Ga", "P", "Ga", "P", "Ga", "P", "P", "In", "P", "In", "P", "In", "Ga", "P", "Ga", "P", "Ga", "P", "P", "In", "P", "In", "P", "In", "Ga", "P", "Ga", "P", "Ga", "P", "P", "P", "P", "In", "In", "In", "Ga", "Ga", "Ga", "P", "P", "P", "P", "P", "P", "In", "In", "In", "Pt", "Pt", "Pt", "Pt", "Pt", "Sn", "Sn", "Sn", "Sn", "Sn", "Sn", "Pt", "Pt", "Pt", "Pt", "Pt", "Pt", "Sn", "Sn", "Sn", "Sn", "Sn", "Sn", "Pt", "Pt", "Pt", "Pt", "Pt", "Pt", "Sn", "Sn", "Sn", "Sn", "Sn", "Sn", "Pt", "Pt", "Pt", "Pt", "Pt", "Pt"], "cartesian_positions_angstrom": [[-0.121, 2.028, -16.171], [-1.526, 5.79, -16.179], [-2.774, 9.673, -16.154], [0.225, 8.547, -15.107], [-4.734, 6.761, -15.012], [2.037, 5.015, -15.078], [-4.187, 9.114, -13.881], [-2.854, 5.079, -13.817], [-0.016, 6.156, -13.815], [-5.621, 4.506, -13.604], [-0.309, 1.681, -13.495], [-0.896, 3.917, -13.342], [-2.179, 7.592, -12.689], [-3.632, 11.062, -12.628], [-6.062, 8.362, -12.22], [1.287, 7.786, -12.08], [-4.024, 4.319, -11.89], [0.381, 4.735, -11.838], [-2.033, 7.072, -10.1], [-3.914, 11.44, -10.156], [-5.934, 7.059, -10.036], [-3.971, 5.701, -9.954], [2.008, 6.915, -9.864], [-0.098, 5.751, -9.756], [-2.029, 8.568, -8.036], [-5.953, 8.581, -8.016], [-2.031, 2.864, -7.977], [-3.979, 10.159, -8.076], [-4.021, 4.4, -7.975], [-0.01, 4.343, -7.91], [-4.002, 5.714, -6.003], [-2.001, 7.021, -6.003], [4.002, 5.714, -6.003], [-6.003, 7.021, -6.003], [0.0, 5.714, -6.003], [2.001, 7.021, -6.003], [-4.002, 4.406, -4.002], [-2.001, 8.57, -4.002], [-4.002, 10.119, -4.002], [2.001, 2.857, -4.002], [0.0, 4.406, -4.002], [-2.001, 2.857, -4.002], [-4.002, 5.714, -2.001], [-2.001, 7.021, -2.001], [4.002, 5.714, -2.001], [-6.003, 7.021, -2.001], [0.0, 5.714, -2.001], [2.001, 7.021, -2.001], [-4.002, 4.406, 0.0], [-2.001, 8.57, 0.0], [-4.002, 10.119, 0.0], [2.001, 2.857, 0.0], [0.0, 4.406, 0.0], [-2.001, 2.857, 0.0], [-4.002, 5.714, 2.001], [-2.001, 7.021, 2.001], [4.002, 5.714, 2.001], [-6.003, 7.021, 2.001], [0.0, 5.714, 2.001], [2.001, 7.021, 2.001], [-4.002, 4.406, 4.002], [-2.001, 8.57, 4.002], [-4.002, 10.119, 4.002], [2.001, 2.857, 4.002], [0.0, 4.406, 4.002], [-2.001, 2.857, 4.002], [-4.002, 5.714, 6.003], [-2.001, 7.021, 6.003], [4.002, 5.714, 6.003], [-6.003, 7.021, 6.003], [0.0, 5.714, 6.003], [2.001, 7.021, 6.003], [0.003, 4.39, 7.946], [-3.982, 4.382, 7.957], [-4.03, 10.096, 7.983], [-2.007, 8.591, 8.001], [-1.987, 2.847, 8.023], [-6.018, 8.518, 8.084], [-3.907, 5.715, 9.89], [-0.005, 5.715, 9.911], [-4.091, 11.4, 9.962], [-1.978, 7.092, 10.021], [1.957, 7.036, 10.033], [-5.981, 6.894, 10.093], [0.014, 4.027, 11.588], [-4.251, 10.292, 12.098], [-3.404, 4.805, 12.116], [-2.463, 8.308, 12.26], [-2.108, 1.837, 12.562], [-5.888, 7.525, 12.581], [1.649, 4.579, 13.122], [-1.395, 4.513, 13.365], [-0.237, 8.966, 13.637], [-3.696, 6.41, 13.737], [-0.026, 0.505, 13.75], [-0.955, 6.71, 14.801], [-6.014, 4.88, 14.84], [0.315, 2.897, 14.878], [2.449, 5.618, 15.86], [-2.756, 3.814, 15.928], [-4.131, 7.61, 16.048], [-3.466, 9.987, 17.17], [-0.869, 2.347, 17.274], [-2.134, 6.17, 17.274], [-4.795, 5.213, 17.258], [1.826, 3.287, 17.138], [0.524, 7.06, 17.116], [-1.472, 8.544, 18.426], [-6.836, 6.634, 18.428], [-0.13, 4.722, 18.427], [-3.476, 5.697, 19.599], [-4.838, 9.472, 19.522], [-2.184, 1.856, 19.585], [-0.145, 0.409, 20.813], [-1.49, 4.255, 20.779], [-2.824, 8.072, 20.801], [-5.49, 7.098, 20.802], [1.188, 5.201, 20.79], [-4.165, 3.321, 20.799], [-6.178, 4.716, 22.099], [0.483, 2.81, 21.958], [-0.769, 6.655, 22.033], [-4.169, 7.549, 23.17], [2.53, 5.669, 23.171], [-2.814, 3.786, 23.17], [-0.808, 2.347, 24.364], [-2.11, 6.201, 24.352], [-3.527, 9.877, 24.477], [1.776, 3.291, 24.301], [0.57, 7.132, 24.465], [-4.797, 5.174, 24.442]]}}], "notes_on_the_results": {"notes": ["the search could add or remove atoms at the chemical potentials given, as if from a reservoir, and the interface energy includes what that gained; had the two crystals been their only source, with pure elements left over or the alloy's proportions shifted, the same cells would give 0.87 J/m², or less if those elements reacted in turn"]}, "run_times": ["structure search with the learned potential PET-MAD, 2 runs (88 to 131 atoms): 572 to 757 s each on 16 vCPUs (Intel Xeon).", "r²SCAN relaxation in our DFT code, 2 runs (88 to 131 atoms): 79 to 175 s each on 16 vCPUs (AMD EPYC, Intel Xeon).", "r²SCAN single point in our DFT code (88 atoms): 377 s on 16 vCPUs (Intel Xeon).", "r²SCAN single point in our DFT code (131 atoms): 249 s on 16 vCPUs (Intel Xeon)."]}